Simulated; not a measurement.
{"formula": "CaSi", "space_group": "Cmcm", "property": "vacancy", "of": {"defect": "Ca vacancy", "charge": 0}, "method": {"name": "r²SCAN supercell, relaxed in a fixed cell", "program": "dft", "known_error": "In 25 pure metals the vacancy's energy was 0.3 eV from the measured one on average and up to 1.1 eV off; no alloy or metallic compound was checked, and of magnetic compounds only two oxides, whose O vacancies were 0.3 and 0.9 eV too high."}, "notes": ["It is in a supercell of 48 atoms that repeats every 10.7 Å.", "Its cell was run without spin, so no moment was looked for.", "In the compound the chemical potential of Ca is at most its element's, and wherever it is lower, the vacancy costs less by as much."], "values": {"formation_energy_with_its_atom_put_in_its_element_eV": 2.16, "the_same_with_no_atom_moved_eV": 2.34, "element_as": "fcc Ca (space group Fm-3m)", "change_of_net_moment_muB": null}, "structure": {"cell": {"a": 4.546, "b": 10.69, "c": 3.902}, "sites": [["Ca", "4c", 0, 0.1383, 0.25], ["Si", "4c", 0, 0.4313, 0.25]], "relaxed_in": "r²SCAN", "starting_structure": "a measured one from the Crystallography Open Database"}, "ground_state": {"method": "r²SCAN", "program": "dft", "energy_above_hull_meV_per_atom": 0, "magnetic_order": "none"}, "notes_on_the_results": {"notes": ["Relaxing moves the nearest atoms: 7 Si by 0.02 to 0.15 Å outwards; 2 Ca by 0.15 Å inwards.", "A learned potential (PET-OMat) gave DFT its first guess, and found no other low minimum by pushing the atoms around this vacancy."]}, "run_times": {"this_property": ["The learned potential PET-OMat, relaxations of a supercell with a vacancy (47 atoms, 1 defect position): 20 s on 16 vCPUs (Intel Xeon).", "r²SCAN relaxation in a fixed cell (47 atoms, 16 k-points, 4 steps): 65 s on 4 vCPUs (Intel Xeon Platinum 8488C).", "r²SCAN relaxation in a fixed cell (48 atoms, 16 k-points, 4 steps): 84 s on 16 vCPUs (Intel Xeon).", "r²SCAN single point, 4 runs: from 3 s (4 atoms, 192 k-points) to 2.4 min (47 atoms, 144 k-points) on 4 vCPUs, summing to 3.1 min.", "Together these used 45 vCPU-minutes.", "Its runs, timed or not, include those on the perfect crystal, but not any shared ones behind its element's energy."]}}